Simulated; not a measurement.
{"formula": "Zr4SnN3", "space_group": "P6_3/mmc", "property": "band gap", "method": {"name": "HSE06, without phonons or spin–orbit coupling, but for the values that name the coupling", "program": "dft", "known_error": "In our tests HSE06 closed several narrow gaps, of up to 0.3 eV, and an optical one of 0.75 eV. A zero can also be false where the real crystal has a lower symmetry."}, "notes": ["The calculation keeps the crystal's symmetry, so it could miss a gap that needs orbitals or charges to order, or atoms to pair."], "values": {"band_gap_eV": 0.0, "band_gap_with_spin_orbit_eV": 0.0}, "structure": {"cell": {"a": 3.269, "c": 25.316}, "sites": [["Zr", "4e", 0, 0, 0.1541], ["Zr", "4f", "1/3", "2/3", 0.0536], ["Sn", "2c", "1/3", "2/3", 0.25], ["N", "2a", 0, 0, 0], ["N", "4f", "1/3", "2/3", 0.6029]], "relaxed_in": "r²SCAN", "starting_structure": "a calculated one from the Open Quantum Materials Database"}, "ground_state": {"method": "r²SCAN", "program": "dft", "energy_above_hull_meV_per_atom": 37, "band_gap_eV": 0.0, "band_gap_with_spin_orbit_eV": 0.0, "magnetic_order": "none"}, "notes_on_the_results": {"notes": ["When HSE06 is made self-consistent with spin–orbit coupling, there is still no gap."]}, "run_times": {"this_property": ["HSE06 single point with band energies (16 atoms, 128 k-points, bands at 7 k-points): 57 s on 16 vCPUs (AMD EPYC).", "r²SCAN+SOC single point with band energies (16 atoms, 200 k-points, with a search for the band edges over many further k-points): 15 s on 16 vCPUs (AMD EPYC).", "HSE06+SOC single point with band energies (16 atoms, 128 k-points, bands at 2 k-points): 4.5 min on 32 vCPUs (Intel Xeon).", "Together these used 2.7 vCPU-hours."]}}